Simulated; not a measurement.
{"formula": "Ca4Te3I2", "space_group": "C2/m", "property": "Bader charges", "method": {"name": "r²SCAN+rVV10, with Bader's analysis of the density", "program": "our DFT code", "known_error": "In our tests on over 100 crystals, our DFT code's and VASP's mean charges of an element differed by 0.01 e in the median, and by about 0.3 e at most, in perchlorates, where our DFT code's match a calculation with all the electrons."}, "notes": ["A Bader charge is not an oxidation state: in a salt it's usually smaller, and in an alloy it also counts how the atoms share the space.", "Our own script averages the atoms' charges, and gives any maximum of the density on a bond between two like atoms of a non-metal or metalloid to those atoms.", "The values leave out spin–orbit coupling.", "The remaining notes are on the crystal's structure and ground state.", "The gap in r²SCAN+rVV10 is typically 20 to 30% too narrow, by our tests.", "With spin–orbit coupling a gap in r²SCAN+rVV10 is usually too narrow, so it needn't be nearer the real one than the gap without."], "structure": {"cell": {"a": 14.874, "b": 4.466, "c": 11.043, "beta": 119.68}, "sites": [["Ca", "4i", 0.2057, 0, 0.2904], ["Ca", "4i", 0.3936, 0, 0.0941], ["Te", "2a", 0, 0, 0], ["Te", "4i", 0.195, 0, 0.7964], ["I", "4i", 0.3944, 0, 0.6043]], "relaxed_in": "r²SCAN+rVV10", "starting_structure": "a calculated one from the Alexandria database"}, "values": {"mean_charges_e": {"Ca": 1.49, "Te": -1.45, "I": -0.8}, "mean_basin_volumes_Å3": {"Ca": 14.8, "Te": 51.4, "I": 51.7}}, "ground_state": {"method": "r²SCAN+rVV10", "program": "our DFT code", "energy_above_hull_meV_per_atom": 44, "magnetic_order": "none"}, "run_times": {"this_property": ["Our DFT code, r²SCAN+rVV10 single point with Bader charges (9 atoms, 120 k-points): 56 s on 4 vCPUs (Intel Xeon)."]}}